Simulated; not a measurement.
{"formula": "C32H36Cl2N4O4Ru", "space_group": "P-1", "property": "Mössbauer parameters", "of": {"nucleus": "99Ru"}, "method": {"name": "r²SCAN+rVV10", "program": "dft", "known_error": "In our tests its isomer shifts missed 11 measured ones by 0.06 mm/s on average, of a range of 1.9."}, "notes": ["The parameters are for atoms at rest. Velocities are for the γ ray of 89.4 keV. The coupling is eQVzz, for the excited level's tabulated quadrupole moment Q of +231 mb (Stone, IAEA, INDC(NDS)-0833, 2021).", "The isomer shift is against Ru metal, from the density at the nucleus by a straight line that is fitted to the measured shifts of 11 sites. Four of those are complex ions, which we calculated in salts of our own choice. We haven't compared this nucleus's calculated couplings with measured ones."], "caution": "The crystal's structure or ground state is in some doubt; see the notes after the results.", "structure": {"cell": {"a": 8.543, "b": 8.813, "c": 10.109, "alpha": 91.37, "beta": 104.85, "gamma": 93.76}, "sites": [["N", "2i", 0.0527, 0.2068, 0.1093], ["N", "2i", 0.2425, 0.9897, 0.1005], ["H", "2i", 0.0161, 0.7524, 0.458], ["H", "2i", 0.0532, 0.4397, 0.8399], ["H", "2i", 0.0598, 0.8029, 0.6339], ["H", "2i", 0.1416, 0.675, 0.9876], ["H", "2i", 0.1282, 0.6299, 0.5799], ["H", "2i", 0.1547, 0.0215, 0.4389], ["H", "2i", 0.2056, 0.5696, 0.346], ["H", "2i", 0.222, 0.0533, 0.6176], ["H", "2i", 0.2405, 0.9821, 0.858], ["H", "2i", 0.2664, 0.336, 0.6215], ["H", "2i", 0.3676, 0.055, 0.5179], ["H", "2i", 0.3704, 0.3404, 0.3687], ["H", "2i", 0.3501, 0.4265, 0.9264], ["H", "2i", 0.3758, 0.5084, 0.6906], ["H", "2i", 0.4151, 0.0899, 0.2704], ["H", "2i", 0.3901, 0.8253, 0.3032], ["H", "2i", 0.4583, 0.3826, 0.5921], ["H", "2i", 0.4887, 0.3019, 0.1354], ["Ru", "1a", 0, 0, 0], ["C", "2i", 0.019, 0.4625, 0.1775], ["C", "2i", 0.0312, 0.6687, 0.9055], ["C", "2i", 0.1073, 0.7478, 0.556], ["C", "2i", 0.1632, 0.4683, 0.2803], ["C", "2i", 0.197, 0.2149, 0.2069], ["C", "2i", 0.253, 1.002, 0.5289], ["C", "2i", 0.2541, 0.3423, 0.2944], ["C", "2i", 0.2603, 0.8341, 0.5446], ["C", "2i", 0.295, 0.0907, 0.2007], ["C", "2i", 0.3476, 0.8749, 0.0915], ["C", "2i", 0.3803, 0.8385, 0.9656], ["C", "2i", 0.3885, 0.3887, 0.6683], ["C", "2i", 0.4218, 0.7991, 0.2084], ["C", "2i", 0.4348, 0.342, 0.9201], ["C", "2i", 0.4684, 0.3095, 0.7949], ["C", "2i", 0.4887, 0.728, 0.9622], ["O", "2i", 0.3147, 0.9047, 0.8476], ["O", "2i", 0.3828, 0.7696, 0.5444], ["Cl", "2i", 0.0485, 0.1265, 0.8045]], "relaxed_in": "r²SCAN+rVV10", "starting_structure": "a measured one from the Crystallography Open Database"}, "values": {"sites": {"Ru": {"isomer_shift_mm_per_s": -0.56, "quadrupole_coupling_mm_per_s": 1.33, "Vzz_1e21_V_per_m2": 17.1, "asymmetry": 0.55, "Vzz_axis": "at 79° to its shortest bond (to N)"}}}, "ground_state": {"method": "r²SCAN+rVV10", "program": "dft", "energy_above_hull_meV_per_atom": 177, "magnetic_order": "none"}, "notes_on_the_results": {"notes": ["By Löwdin's projections, Ru's d orbitals hold 6.91 electrons, and dxy + dx²−y² − (dxz + dyz)/2 − dz² is +0.19, with z along the axis of Vzz. These counts move charge from anions to cations, so they compare only between sites with like neighbours, and to about 0.03 electron. A positive imbalance makes Vzz more positive, but uneven p orbitals, which aren't counted, often outweigh it.", "The remaining notes are on the crystal's structure and ground state.", "Its volume ends 8% smaller than in the measured structure from which it began. The calculation leaves out thermal and zero-point expansion.", "In our tests on crystals of molecules, so narrow a gap in r²SCAN+rVV10 was typically 25 to 40% narrower than HSE06's."]}, "run_times": {"this_property": ["r²SCAN+rVV10 single point with electric field gradients (79 atoms, 60 k-points): 39 s on 16 vCPUs (Intel Xeon).", "r²SCAN+rVV10 single point (79 atoms, 60 k-points): 73 s on 16 vCPUs (Intel Xeon).", "Together these used 30 vCPU-minutes."]}}